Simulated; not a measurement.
{"formula": "Rb3Tl3CaBr8", "space_group": "R-3m", "property": "relaxed structure and formation energy", "method": {"name": "r²SCAN+rVV10", "program": "our DFT code"}, "notes": ["A learned potential took the relaxation's first steps, and DFT finished it. No distortion of lower symmetry was looked for, except any that an order of spins or orbitals brings, so the crystal may be unstable against one.", "The values with spin–orbit coupling rest on a further run, with no atom moved. All the others leave it out. In our tests on six compounds, our DFT code and VASP differed by 0.01 eV per atom on average in the coupling's effect on the formation energy.", "The hull is built from a list of measured and predicted phases of these elements, in the same method. Most of those were relaxed by a learned potential and then loosely by DFT, which in a few left the potential's cell as it was.", "Without spin–orbit coupling, which lowers free atoms of Tl, Pb, Bi and Po, the cohesive energy is too high.", "A label such as Br1 counts that element's sites, in the structure's order.", "The formation energy is relative to bcc Rb, hcp Tl, fcc Ca and solid Br₂.", "Our list of phases has no other structure of this formula, so none was compared.", "Without spin–orbit coupling, the gap in r²SCAN+rVV10 of a halide of Tl or Pb is typically about 10% too narrow.", "With spin–orbit coupling a gap in r²SCAN+rVV10 is usually too narrow, so it needn't be nearer the real one than the gap without."], "values": {"formation_energy_eV_per_atom": -1.615, "energy_above_hull_meV_per_atom": 41, "cohesive_energy_eV_per_atom": 3.19, "band_gap_eV": 3.85, "gap_is_direct": false, "least_direct_gap_eV": 4.08, "density_g_per_cm3": 4.32, "volume_Å3_per_atom": 39.67, "magnetic_order": "none", "formation_energy_with_spin_orbit_eV_per_atom": -1.578, "band_gap_with_spin_orbit_eV": 3.62, "least_direct_gap_with_spin_orbit_eV": 3.83, "dimensions_of_bonding": 3, "is_polar": false, "nearest_neighbours_Å": {"Ca–Br": 2.91, "Tl–Br": 3.31, "Rb–Br": 3.37}, "neighbours": {"Rb": "6 Br (2 at 3.37 and 4 at 3.41 Å) [RbBr₆ octahedron, angles 75 to 105°]", "Tl": "6 Br (2 at 3.31 and 4 at 3.33 Å) [TlBr₆ octahedron, angles 76 to 104°]", "Ca": "6 Br at 2.91 Å [CaBr₆ octahedron]", "Br1": "3 Tl at 3.31 Å and 3 Rb at 3.37 Å", "Br2": "1 Ca at 2.91 Å, 2 Tl at 3.33 Å and 2 Rb at 3.41 Å"}, "lowest_mixture_of_other_formulas": [{"formula": "Rb4CaBr6", "space_group": "R-3c", "share_of_atoms": 0.489, "formation_energy_eV_per_atom": -2.101, "structure_is_from": "Alexandria"}, {"formula": "TlBr", "space_group": "Pm-3m", "share_of_atoms": 0.4, "formation_energy_eV_per_atom": -0.954, "structure_is_from": "the Materials Project"}, {"formula": "RbCaBr3", "space_group": "Cmcm", "share_of_atoms": 0.111, "formation_energy_eV_per_atom": -2.219, "structure_is_by_analogy": true}], "energy_above_that_mixture_meV_per_atom": 41}, "structure": {"cell": {"a": 9.351, "c": 23.571}, "sites": [["Rb", "9d", 0.5, 0, 0.5], ["Tl", "9e", 0.5, 0, 0], ["Ca", "3a", 0, 0, 0], ["Br", "6c", 0, 0, 0.2522], ["Br", "18h", 0.1471, 0.8529, 0.0712]], "relaxed_in": "r²SCAN+rVV10", "before_relaxation": {"source": "a calculated one from the Alexandria database", "space_group": "R-3m", "cell": {"a": 9.568, "c": 23.981}, "sites": [["Rb", "9d", 0.5, 0, 0.5], ["Tl", "9e", 0.5, 0, 0], ["Ca", "3a", 0, 0, 0], ["Br", "6c", 0, 0, 0.2522], ["Br", "18h", 0.1457, 0.8543, 0.0705]]}}, "notes_on_the_results": {"notes": ["Through its 6 Br, Tl shares edges with 4 Tl and 2 Ca. Through its 6 Br, Ca shares edges with 6 Tl. That count leaves out Rb.", "No moments survive from a start with parallel spins.", "The band gap is indirect, from the zone-boundary point k = (0.5, 0, 0.5) to the zone-boundary point k = (0, 0, 1.5). The least direct gap lies at the zone-boundary point k = (0, 0, 1.5). Here k is in the reciprocal axes of the conventional cell."], "on_the_method": {"known_error": "On compounds with a large volume per atom in our tests, it missed measured formation enthalpies by 0.06 eV per atom and volumes by 1.7% on average. Its competing phases and elements may have used any of our builds. Put on one zero, their energies agreed within 0.13 meV per atom in nine of ten, but about one magnetic run in fifty ended in another state."}}, "run_times": {"relaxation_and_ground_state": ["The learned potential PET-MAD, first guess at the structure, which DFT may not use (15 atoms): 17 s on 4 vCPUs (AMD EPYC).", "Our DFT code, r²SCAN+rVV10 single point, 2 runs (15 atoms, 16 k-points): 14 s and 15 s (spin-polarised) on 4 vCPUs (Intel Xeon).", "Our DFT code, r²SCAN+rVV10 relaxation, 2 runs (15 atoms): 7 s (16 k-points, 5 steps) and 13 s (4×4×4 k-mesh, 2 steps) on 16 vCPUs (Intel Xeon).", "Our DFT code, r²SCAN+rVV10 single point with band energies, 2 runs (15 atoms, 16 k-points, bands at 26 k-points): 11 to 17 s each on 16 vCPUs (Intel Xeon).", "Our DFT code, r²SCAN+rVV10+SOC single point with band energies, 2 runs (15 atoms, 16 k-points): 10 s (with a search for the band edges over many further k-points) and 26 s (bands at 9 k-points) on 16 vCPUs.", "Together these used 25 vCPU-minutes."]}}